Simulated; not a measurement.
{"material": "amorphous SiO₂/largely crystalline HfO₂ with an oxide layer of 50% Be and 50% P, at 3.6×10¹⁴ cations/cm²", "family": "thinner and thicker dipole layers between amorphous silica and largely crystalline hafnia", "design": {"dopant": "P", "codopant": "Be", "share": 50, "cations": 4}, "added_cations_1e14_per_cm2": {"Be": 1.81, "P": 1.81}, "method": "Learned potentials made this structure. NEP89 quenched the two films, and PET-MAD relaxed them, and then, with every mass set to 25 u, melted the middle of the stack at 5000 K, held it at 3200 K for 4.5 ps, cooled it to 1400 K in 9 ps and then to 100 K, and relaxed it. r²SCAN at 500 eV (PAW, Γ point, dipole correction) then relaxed it for up to 12 steps, towards 0.12 eV/Å. Atoms tagged 0 stayed where the potentials put them, and those tagged 2 moved as one body. The undoped stacks' and crystalline oxides' values were calculated beforehand in the DFT code, with the same PAW files. A threshold shift is the vacuum step of a blank, which is the same stack with a layer of HfO₂, less this stack's. In trials with P alone, at eight cations a cell, no chain of bonds joined the silica to the hafnia in 3 of 16 cells. The shift of such a cell is that of two separate faces with the oxide between them, and not of a bonded gate stack. The blank's layer has as many cations as this one. What HSE06 adds to the blank is taken from a blank with eight. No cell was tested for whether bonds still join the silica to the hafnia.", "check_against_measurements": "At this dose the method failed its check. With La, Al and Y, mean shifts from the blank were 0.165 V off, where predicting no shift gives 0.166, though the three came out in the measured order. From the stack with no layer, which wasn't the check's zero, they were 0.05 V off. The measured values were interpolated or scaled from other doses, and the other elements and quantities are unchecked at this one. No measured shift was compared for Be. No measured shift was compared for P.", "limits": "There is no silicon channel, gate metal or fixed charge, and the layer was put at the interface by hand. The potentials have no explicit long-range electrostatics. PET-MAD's energies favour large dipoles more than r²SCAN's do, so it probably exaggerates differences between layers. The slab's free faces can set its gap. The melt's height is fixed by an assumed volume for each oxide, which the added thickness mostly repeats.", "note": "This is one small glass. Its step scatters from glass to glass by 0.6 to 1.2 V, depending on the layer, so only the mean of many is a prediction. A state's shares are as the DFT code divides it among the atoms, and another division would give other shares.", "zero_of_the_shifts": "The blank only adds HfO₂ to HfO₂, which should shift nothing, yet its vacuum step lies 0.21 ± 0.05 V from that of the stack with no layer, for an unknown cause. So the zero of these shifts is unsure by about that much, and those from the blank were mostly more negative than the measured ones. This layer's mean shift is negative from the blank and positive from the stack with no layer, so the calculation doesn't show which way it moves a threshold.", "threshold_shift_of_all_cells_V": {"mean": -0.17, "standard_error": 0.089, "cells": 127, "mean_from_the_stack_with_no_layer": 0.041}, "r2SCAN": {"vacuum_step_hafnia_less_silica_eV": -0.459, "slab_gap_eV": 4.165, "highest_filled_state_shares": {"O": 0.95, "Si": 0.0, "Hf": 0.04, "P": 0.0, "Be": 0.0}, "lowest_empty_state_shares": {"O": 0.46, "Si": 0.0, "Hf": 0.53, "P": 0.01, "Be": 0.0}, "threshold_shift_V": -1.112, "largest_force_left_eV_per_angstrom": 0.045, "dopants": {"Be": {"effective_coordination_number": 3.35, "oxygen_bond_angstrom": 1.582, "share_of_its_oxygens_on_Si": 0.29, "share_of_its_oxygens_on_Hf": 0.71}, "P": {"effective_coordination_number": 3.96, "oxygen_bond_angstrom": 1.543, "share_of_its_oxygens_on_Si": 0.12, "share_of_its_oxygens_on_Hf": 0.75}}, "Si_O_Si_bridges": 45, "oxygens_on_one_Si": 6, "O_O_bonds": 0}, "structure_from_the_learned_potentials": {"cell_angstrom": [10.5, 10.5, 28.0], "elements": "O O O O O Si Si O O O O O O O Si O O Si O O O Si Si Si Si O O Si O O O Si O Si O O O O O O O Si O O O Si O Si O O Si Si O O Si O Si O O Si Si O O O Si O Si O O Si O Si Hf Hf Hf Hf Hf O O O O Hf O O Hf O Hf Hf Hf O O O O Hf O Hf O O O O O O O O O O O O O O O Hf Hf O Hf O Hf O O O Hf O Hf O O O O Hf O Hf O Hf Hf Hf O O O O O O O O O Hf O O P O Be P O Be O O O", "tags": "11101111001111100001111010001011000001101101100001000001001011000110000121212121212221212211122211122221221121121221221211112211111121221221221111111111111", "positions_angstrom": [[3.729, 8.545, 12.649], [2.62, 7.583, 10.511], [2.012, 4.779, 10.28], [6.349, 4.383, 5.92], [6.907, 8.963, 9.477], [3.526, 7.19, 11.79], [1.923, 4.751, 11.914], [4.935, 6.435, 11.577], [3.03, 7.819, 6.272], [0.044, 4.913, 8.651], [0.088, 0.258, 10.187], [7.832, 2.308, 12.186], [7.84, 10.138, 11.765], [7.18, 4.844, 11.421], [2.561, 9.324, 13.454], [4.617, 9.996, 6.441], [5.6, 1.878, 5.926], [1.66, 4.864, 8.707], [2.139, 3.711, 7.675], [2.405, 6.245, 12.587], [7.389, 7.507, 11.61], [7.811, 0.845, 12.872], [2.493, 8.861, 9.537], [7.954, 4.515, 6.184], [6.487, 6.258, 11.038], [3.749, 8.804, 8.621], [10.024, 2.492, 7.606], [2.183, 3.877, 6.054], [6.554, 2.783, 9.999], [4.959, 3.397, 8.0], [8.296, 9.142, 15.289], [7.682, 3.358, 10.956], [3.728, 3.622, 5.624], [8.817, 10.15, 6.32], [9.662, 0.844, 5.589], [1.021, 2.878, 5.458], [1.15, 9.013, 8.619], [6.75, 0.657, 14.05], [6.426, 6.408, 9.422], [2.187, 6.271, 8.112], [0.536, 4.478, 12.625], [3.398, 2.35, 11.693], [5.723, 0.973, 8.399], [9.351, 8.584, 10.127], [4.18, 1.554, 12.833], [6.803, 7.678, 8.471], [1.872, 5.429, 5.645], [10.202, 9.527, 9.103], [5.679, 7.827, 7.302], [2.638, 10.222, 10.375], [5.149, 3.364, 6.372], [10.038, 2.383, 5.978], [9.385, 9.998, 7.822], [8.171, 4.303, 7.8], [5.798, 0.552, 6.817], [4.061, 2.246, 10.216], [9.48, 3.697, 8.548], [8.848, 3.365, 5.438], [9.333, 0.716, 13.623], [4.233, 8.568, 7.107], [7.872, 8.837, 10.797], [9.054, 3.336, 10.073], [7.244, 10.468, 6.437], [8.555, 5.945, 5.668], [9.135, 7.288, 6.387], [1.821, 1.883, 11.506], [5.283, 2.33, 9.17], [8.223, 7.359, 7.746], [0.26, 7.228, 6.565], [1.817, 6.752, 6.6], [8.934, 8.699, 5.586], [1.386, 0.388, 11.147], [0.977, 1.352, 22.126], [10.316, 8.318, 18.493], [3.571, 3.103, 21.041], [10.031, 8.656, 14.698], [8.82, 6.602, 21.017], [2.855, 2.897, 15.41], [2.455, 4.851, 20.745], [9.0, 6.704, 18.876], [7.7, 4.853, 20.733], [4.049, 1.512, 14.851], [4.942, 3.107, 22.514], [7.384, 10.097, 22.551], [6.236, 1.351, 22.137], [1.044, 6.626, 18.401], [3.572, 6.604, 21.038], [10.083, 4.778, 14.43], [8.818, 10.102, 21.016], [2.129, 3.1, 22.562], [3.294, 7.98, 17.108], [1.408, 9.555, 18.453], [5.51, 1.52, 16.189], [6.237, 4.852, 22.134], [10.186, 3.102, 22.492], [0.981, 4.85, 22.128], [0.56, 1.583, 17.555], [5.844, 3.708, 18.174], [9.285, 5.078, 16.469], [4.982, 1.359, 20.555], [4.982, 8.353, 20.554], [7.385, 6.603, 22.548], [2.127, 6.603, 22.554], [7.171, 1.038, 17.948], [7.701, 8.352, 20.73], [10.229, 1.356, 20.536], [9.039, 3.265, 18.878], [3.518, 2.718, 18.797], [10.229, 8.356, 20.538], [8.196, 4.696, 14.3], [3.22, 3.854, 12.269], [6.238, 8.35, 22.132], [2.082, 9.654, 16.686], [7.385, 3.104, 22.55], [0.981, 8.354, 22.125], [9.107, 9.954, 18.865], [3.57, 10.106, 21.037], [4.941, 10.106, 22.509], [4.375, 10.178, 18.887], [2.126, 10.103, 22.558], [4.979, 8.376, 18.248], [0.278, 8.336, 16.468], [5.14, 1.554, 18.302], [0.514, 0.143, 15.222], [10.188, 6.604, 22.492], [4.941, 6.604, 22.514], [1.75, 8.248, 14.346], [7.063, 0.104, 16.043], [1.363, 9.999, 12.545], [2.294, 6.047, 16.916], [4.02, 5.026, 17.014], [10.004, 5.035, 18.348], [8.818, 3.103, 21.018], [2.21, 2.6, 17.292], [2.453, 1.355, 20.742], [10.229, 4.851, 20.54], [8.906, 1.253, 16.072], [2.456, 8.356, 20.744], [4.979, 4.857, 20.555], [6.458, 5.307, 16.37], [10.185, 10.108, 22.491], [7.7, 1.352, 20.739], [3.196, 10.206, 14.63], [9.244, 1.376, 18.284], [5.499, 6.363, 18.409], [1.537, 5.725, 15.155], [9.995, 1.282, 14.948], [6.049, 9.124, 16.881], [1.392, 6.747, 13.968], [5.51, 5.049, 17.541], [3.21, 0.8, 16.883], [7.834, 5.022, 15.753], [10.22, 6.846, 13.886], [1.284, 4.357, 17.552], [0.028, 2.667, 14.777]]}, "structure_after_r2SCAN": {"cell_angstrom": [10.5, 10.5, 28.0], "elements": "O O O O O Si Si O O O O O O O Si O O Si O O O Si Si Si Si O O Si O O O Si O Si O O O O O O O Si O O O Si O Si O O Si Si O O Si O Si O O Si Si O O O Si O Si O O Si O Si Hf Hf Hf Hf Hf O O O O Hf O O Hf O Hf Hf Hf O O O O Hf O Hf O O O O O O O O O O O O O O O Hf Hf O Hf O Hf O O O Hf O Hf O O O O Hf O Hf O Hf Hf Hf O O O O O O O O O Hf O O P O Be P O Be O O O", "tags": "11101111001111100001111010001011000001101101100001000001001011000110000121212121212221212211122211122221221121121221221211112211111121221221221111111111111", "positions_angstrom": [[3.803, 8.39, 12.487], [2.603, 7.452, 10.425], [2.078, 4.695, 10.241], [6.349, 4.383, 5.92], [6.893, 8.965, 9.469], [3.555, 7.034, 11.664], [2.019, 4.604, 11.868], [4.953, 6.28, 11.454], [3.03, 7.819, 6.272], [0.044, 4.913, 8.651], [0.123, 0.239, 10.203], [7.78, 2.299, 12.171], [7.834, 10.144, 11.758], [7.274, 4.852, 11.413], [2.648, 9.15, 13.318], [4.617, 9.996, 6.441], [5.6, 1.878, 5.926], [1.66, 4.864, 8.707], [2.139, 3.711, 7.675], [2.486, 6.104, 12.523], [7.359, 7.51, 11.586], [7.857, 0.851, 12.871], [2.486, 8.786, 9.529], [7.954, 4.515, 6.184], [6.53, 6.221, 10.998], [3.749, 8.804, 8.621], [10.024, 2.492, 7.606], [2.183, 3.877, 6.054], [6.466, 2.835, 10.034], [4.959, 3.397, 8.0], [8.469, 9.072, 14.895], [7.666, 3.339, 10.946], [3.728, 3.622, 5.624], [8.817, 10.15, 6.32], [9.662, 0.844, 5.589], [1.021, 2.878, 5.458], [1.15, 9.013, 8.619], [6.82, 0.653, 14.092], [6.475, 6.382, 9.386], [2.187, 6.271, 8.112], [0.64, 4.265, 12.542], [3.517, 2.197, 11.71], [5.723, 0.973, 8.399], [9.336, 8.59, 10.122], [4.535, 1.515, 12.717], [6.803, 7.678, 8.471], [1.872, 5.429, 5.645], [10.202, 9.527, 9.103], [5.679, 7.827, 7.302], [2.656, 10.106, 10.417], [5.149, 3.364, 6.372], [10.038, 2.383, 5.978], [9.385, 9.998, 7.822], [8.171, 4.303, 7.8], [5.798, 0.552, 6.817], [3.98, 2.132, 10.145], [9.48, 3.697, 8.548], [8.848, 3.365, 5.438], [9.413, 0.849, 13.503], [4.233, 8.568, 7.107], [7.856, 8.847, 10.794], [9.026, 3.274, 10.043], [7.244, 10.468, 6.437], [8.555, 5.945, 5.668], [9.135, 7.288, 6.387], [1.951, 1.63, 11.75], [5.246, 2.317, 9.17], [8.223, 7.359, 7.746], [0.26, 7.228, 6.565], [1.817, 6.752, 6.6], [8.934, 8.699, 5.586], [1.398, 0.232, 11.208], [1.524, 1.083, 22.092], [10.766, 8.037, 18.445], [4.118, 2.834, 21.007], [10.231, 8.487, 14.572], [9.366, 6.333, 20.983], [3.412, 2.653, 15.348], [3.002, 4.582, 20.711], [9.532, 6.39, 18.865], [8.247, 4.584, 20.699], [4.517, 1.227, 14.737], [5.489, 2.838, 22.48], [7.931, 9.828, 22.517], [6.783, 1.082, 22.103], [1.519, 6.362, 18.184], [4.119, 6.335, 21.004], [10.377, 4.566, 14.421], [9.364, 9.833, 20.982], [2.675, 2.831, 22.528], [3.709, 7.698, 16.88], [1.9, 9.156, 18.296], [5.793, 1.13, 16.334], [6.784, 4.583, 22.1], [10.733, 2.833, 22.458], [1.528, 4.581, 22.093], [0.996, 1.227, 17.409], [6.312, 3.491, 18.19], [9.752, 4.817, 16.474], [5.528, 1.09, 20.521], [5.529, 8.084, 20.52], [7.932, 6.333, 22.514], [2.674, 6.334, 22.52], [7.666, 0.76, 17.935], [8.248, 8.083, 20.696], [10.776, 1.087, 20.502], [9.581, 2.98, 18.842], [3.983, 2.373, 18.693], [10.776, 8.087, 20.504], [8.492, 4.445, 14.388], [3.316, 3.721, 12.209], [6.785, 8.081, 22.098], [2.37, 9.285, 16.465], [7.932, 2.834, 22.516], [1.527, 8.084, 22.091], [9.614, 9.697, 18.849], [4.117, 9.836, 21.003], [5.488, 9.836, 22.475], [4.81, 9.958, 18.82], [2.673, 9.834, 22.524], [5.309, 8.165, 18.149], [0.327, 8.274, 16.401], [5.732, 1.372, 18.395], [0.677, -0.056, 14.932], [10.734, 6.334, 22.458], [5.488, 6.335, 22.48], [2.019, 8.088, 14.388], [7.4, -0.109, 16.045], [1.301, 9.63, 12.465], [2.804, 5.691, 16.798], [4.553, 4.697, 16.844], [10.559, 4.738, 18.313], [9.365, 2.834, 20.984], [2.697, 2.209, 17.174], [3.0, 1.086, 20.708], [10.776, 4.582, 20.506], [9.217, 1.076, 16.014], [3.003, 8.087, 20.71], [5.526, 4.588, 20.52], [7.003, 5.232, 16.569], [10.732, 9.839, 22.457], [8.247, 1.083, 20.705], [3.345, 10.174, 14.275], [9.742, 1.1, 18.228], [5.662, 6.111, 18.465], [1.891, 5.508, 15.098], [10.223, 1.144, 14.819], [6.566, 8.802, 16.897], [1.636, 6.572, 13.99], [5.928, 4.834, 17.569], [3.459, 0.385, 16.598], [8.279, 4.8, 15.862], [10.513, 6.636, 13.872], [1.818, 4.014, 17.495], [0.374, 2.493, 14.76]]}, "run_times": ["melt and quench of 2 cells with the learned potential PET-MAD, 64 runs (155 atoms): 3,953 to 5,178 s each on 4 vCPUs (AMD EPYC).", "r²SCAN relaxation, 128 runs (155 atoms): 99 to 904 s each on 16 vCPUs (AMD EPYC, Intel Xeon).", "HSE06 single point, 3 runs (155 atoms): 358 to 512 s each on 16 vCPUs (AMD EPYC)."]}